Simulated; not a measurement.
{"conductor": "Ru (hcp)", "boundary": "(43-71) twin boundary", "disorientation_deg": 14, "series": ["The resistance of grain boundaries in Ru (hcp): twins by 180° about the boundary's normal", "The resistance of the (43-71) twin boundary in hcp conductors"], "method": "Landauer transmission at zero bias between two semi-infinite perfect crystals, from plane-wave PAW DFT in our DFT code, in r²SCAN, PBEsol and LAK (the meta-GGA of Lebeda, Aschebrock and Kümmel), all on one structure. The junction's potential comes from a slab of 282 atoms, with about 15 Å or more of each crystal, k-points that span 38 Å or more, a Gaussian smearing of 0.1 eV and no search for lower electronic states. Each crystal's potential comes from a bulk run of its own. The plane waves fade out smoothly around 450 eV in r²SCAN, 360 eV in PBEsol and 570 eV in LAK. The conductance per area, G, is averaged over the electrons' energies at 300 K, with the atoms at rest, and is summed over 308 inequivalent k-points in r²SCAN, which the program refined. With G₁ and G₂ the perfect crystals' ballistic conductances, the specific resistance is 1/G − (1/G₁ + 1/G₂)/2, a formula that takes the arriving electrons' directions to be randomised. 1 fΩ m² is 10⁻¹⁵ Ω m². In r²SCAN, PBEsol and LAK we left out the program's second self-consistent run, at 300 K and on refined k-points.", "structure_found_by": "The clean boundary is flat, ordered and at 0 K. 789 trials on interatomic potentials, ranked by the learned potential PET-MAD, proposed its forms. r²SCAN relaxed the best in a periodic bicrystal, whose boundaries are about 12 Å apart, and this is the lowest that ended soundly, or the simplest that ties with it. It was then set between two perfect crystals at r²SCAN's lattice, which were held at the offset of that bicrystal's grains, and r²SCAN relaxed the 24 Å between them again, in a slab with about 7 Å or more of each.", "tests": "On 15 ordered grain boundaries in 11 conductors, 25 Å of each crystal in the slab changed the resistance by at most 0.5%. Relaxing a region about 10 Å thicker around each of those boundaries changed its resistance by at most 2%. As a second code, SIESTA with TBtrans repeated 200 of our smaller ordered boundaries in PBEsol, on the same structures and by the same formula. Of those, 95 had a guest, and 183 were drawn at random. It gave no result on 2 more. Our DFT code's whole resistance differed from SIESTA's by a median 1.3%, and by at most 20%.", "lab_check": "This method missed its lab check. As a share of what measured polycrystals show for each boundary crossed, which is itself uncertain by up to twofold, the median resistance of clean coincidence boundaries was about 90% in Al, 20% in Cu and 20% in Ni. Against less certain measurements it was about 50% in Au and 80% in Mo. Aluminium's coherent twin resisted 9 times as much as in its one measurement, in each of two programs. Earlier studies by this method missed too, as real boundaries in bulk metals resisted more than the calculated ones.", "results": {"r²SCAN": {"specific_resistance_fOhm_m2": 0.4, "conductance_per_fOhm_m2": 0.9329, "perfect_crystal's_ballistic_conductance_per_fOhm_m2": 1.49, "percent_of_channels_reflected": 37.3, "program's_estimate_of_the_k_sum's_error_in_the_conductance_percent": 0.7}, "PBEsol": {"specific_resistance_fOhm_m2": 0.4, "conductance_per_fOhm_m2": 0.9298, "perfect_crystal's_ballistic_conductance_per_fOhm_m2": 1.48, "percent_of_channels_reflected": 37.2, "program's_estimate_of_the_k_sum's_error_in_the_conductance_percent": 0.7}, "LAK": {"specific_resistance_fOhm_m2": 0.406, "conductance_per_fOhm_m2": 0.9282, "perfect_crystal's_ballistic_conductance_per_fOhm_m2": 1.49, "percent_of_channels_reflected": 37.7, "program's_estimate_of_the_k_sum's_error_in_the_conductance_percent": 0.7}}, "range_across_methods_as_percent_of_their_mean": 1.6, "resistivity_that_one_such_boundary_across_a_line_every_10_nm_would_add_uOhm_cm": {"r²SCAN": 4.0, "PBEsol": 4.0, "LAK": 4.06}, "copper_calculated_likewise": {"boundary": "Σ5 (210)[001] symmetric tilt boundary", "specific_resistance_fOhm_m2": {"r²SCAN": 0.142, "PBEsol": 0.14, "LAK": 0.146}, "this_boundary's_over_that": {"r²SCAN": 2.8, "PBEsol": 2.9, "LAK": 2.8}}, "the_boundary": {"about": "In r²SCAN, for the clean boundary in the periodic bicrystal. A bond joins atoms within 3.24 Å. An atom is disturbed if its neighbours lie, as a root mean square, over a tenth of the shortest bond from their places in either grain.", "lattice_constants_A": [2.704, 2.704, 4.262], "energy_J_m2": 1.823, "excess_volume_A3_per_A2": 0.23, "repeat's_area_A2": 70.4, "the_boundary's_plane_is": "a mirror", "disturbed_atoms_per_nm2": 19.9, "net_bonds_missing_per_nm2": 8.5, "shortest_distances_A": {"bicrystal": {"Ru–Ru": 2.32}, "bulk": {"Ru–Ru": 2.64}}}, "its_electrons": {"method": "r²SCAN", "percent_reflected_at_0.15_eV_below_the_Fermi_level_at_it_and_0.15_eV_above": [38, 37, 36], "least_and_most_Bader_charge_e": {"between_the_crystals": {"Ru": [-0.03, 0.02]}, "in_the_lower_crystal": {"Ru": 0.0}}}, "structure": {"repeat_in_the_plane_A": [[6.3328, 0.0, 0.0], [0.5417, 11.1158, 0.0]], "lower_crystal": {"fills_the_heights_below_A": -0.076, "vectors_A": [[6.3328, 0.0, 0.0], [0.5417, 11.1158, 0.0], [-2.8688, -3.129, 0.3834]], "atoms_A": [["Ru", 0.411, 6.862, 5.899], ["Ru", 0.131, 4.254, 6.219]]}, "atoms_between_A": [["Ru", 5.867, 9.856, 0.078], ["Ru", 3.277, 9.338, 0.144], ["Ru", 3.001, 6.726, 0.463], ["Ru", 0.411, 6.204, 0.526], ["Ru", 6.465, 3.598, 0.854], ["Ru", 3.875, 3.08, 0.918], ["Ru", 3.597, 0.476, 1.237], ["Ru", 1.547, 11.07, 1.301], ["Ru", 1.27, 8.458, 1.613], ["Ru", 5.013, 7.936, 1.676], ["Ru", 4.735, 5.326, 2.006], ["Ru", 2.146, 4.806, 2.069], ["Ru", 1.864, 2.206, 2.39], ["Ru", 5.609, 1.684, 2.457], ["Ru", 5.869, 10.195, 2.759], ["Ru", 3.282, 9.67, 2.824], ["Ru", 3.001, 7.055, 3.142], ["Ru", 0.413, 6.532, 3.211], ["Ru", 6.465, 3.931, 3.549], ["Ru", 3.876, 3.413, 3.613], ["Ru", 3.596, 0.814, 3.918], ["Ru", 1.006, 0.292, 3.978], ["Ru", 1.271, 8.792, 4.272], ["Ru", 5.016, 8.263, 4.338], ["Ru", 4.733, 5.651, 4.689], ["Ru", 2.145, 5.132, 4.757], ["Ru", 1.867, 2.543, 5.097], ["Ru", 5.606, 2.028, 5.156], ["Ru", 5.872, 10.534, 5.43], ["Ru", 3.283, 10.009, 5.489], ["Ru", 3.005, 7.376, 5.807], ["Ru", 0.409, 6.858, 5.873], ["Ru", 6.472, 4.258, 6.267], ["Ru", 3.876, 3.748, 6.331], ["Ru", 3.596, 1.159, 6.612], ["Ru", 1.01, 0.632, 6.674], ["Ru", 1.274, 9.132, 6.921], ["Ru", 5.028, 8.597, 6.988], ["Ru", 4.726, 5.967, 7.411], ["Ru", 2.145, 5.439, 7.482], ["Ru", 1.864, 2.87, 7.814], ["Ru", 5.61, 2.366, 7.872], ["Ru", 5.866, 10.89, 8.099], ["Ru", 3.288, 10.36, 8.141], ["Ru", 3.003, 7.708, 8.406], ["Ru", 0.413, 7.165, 8.471], ["Ru", 6.461, 4.57, 9.007], ["Ru", 3.88, 4.052, 9.073], ["Ru", 3.608, 1.5, 9.346], ["Ru", 1.003, 0.99, 9.39], ["Ru", 1.286, 9.478, 9.518], ["Ru", 5.032, 8.891, 9.584], ["Ru", 4.697, 6.273, 10.096], ["Ru", 2.141, 5.745, 10.202], ["Ru", 1.885, 3.227, 10.689], ["Ru", 5.615, 2.739, 10.719], ["Ru", 5.332, 0.092, 10.775], ["Ru", 3.287, 10.659, 10.798], ["Ru", 2.993, 8.062, 10.937], ["Ru", 0.439, 7.509, 10.963], ["Ru", 5.021, 9.161, 12.118], ["Ru", 1.227, 9.688, 12.118], ["Ru", 0.998, 1.166, 12.118], ["Ru", 3.593, 1.719, 12.118], ["Ru", 3.875, 4.44, 12.118], ["Ru", 6.486, 4.942, 12.118], ["Ru", 0.439, 7.509, 13.273], ["Ru", 2.993, 8.062, 13.299], ["Ru", 3.287, 10.659, 13.438], ["Ru", 5.332, 0.092, 13.461], ["Ru", 5.615, 2.739, 13.517], ["Ru", 1.885, 3.227, 13.547], ["Ru", 2.141, 5.745, 14.034], ["Ru", 4.697, 6.273, 14.14], ["Ru", 5.032, 8.891, 14.652], ["Ru", 1.286, 9.478, 14.718], ["Ru", 1.003, 0.99, 14.846], ["Ru", 3.608, 1.5, 14.89], ["Ru", 3.88, 4.052, 15.164], ["Ru", 6.461, 4.57, 15.229], ["Ru", 0.413, 7.165, 15.765], ["Ru", 3.003, 7.708, 15.83], ["Ru", 3.288, 10.36, 16.095], ["Ru", 5.866, 10.89, 16.137], ["Ru", 5.61, 2.366, 16.364], ["Ru", 1.864, 2.87, 16.422], ["Ru", 2.145, 5.439, 16.754], ["Ru", 4.726, 5.967, 16.826], ["Ru", 5.028, 8.597, 17.248], ["Ru", 1.274, 9.132, 17.315], ["Ru", 1.01, 0.632, 17.562], ["Ru", 3.596, 1.159, 17.624], ["Ru", 3.876, 3.748, 17.905], ["Ru", 6.472, 4.258, 17.969], ["Ru", 0.409, 6.858, 18.363], ["Ru", 3.005, 7.376, 18.429], ["Ru", 3.283, 10.009, 18.747], ["Ru", 5.872, 10.534, 18.806], ["Ru", 5.606, 2.028, 19.08], ["Ru", 1.867, 2.543, 19.14], ["Ru", 2.145, 5.132, 19.479], ["Ru", 4.733, 5.651, 19.547], ["Ru", 5.016, 8.263, 19.898], ["Ru", 1.271, 8.792, 19.964], ["Ru", 1.006, 0.292, 20.258], ["Ru", 3.596, 0.814, 20.319], ["Ru", 3.876, 3.413, 20.623], ["Ru", 6.465, 3.931, 20.687], ["Ru", 0.413, 6.532, 21.025], ["Ru", 3.001, 7.055, 21.094], ["Ru", 3.282, 9.67, 21.412], ["Ru", 5.869, 10.195, 21.478], ["Ru", 5.609, 1.684, 21.779], ["Ru", 1.864, 2.206, 21.846], ["Ru", 2.146, 4.806, 22.167], ["Ru", 4.735, 5.326, 22.23], ["Ru", 5.013, 7.936, 22.56], ["Ru", 1.27, 8.458, 22.623], ["Ru", 1.547, 11.07, 22.936], ["Ru", 3.597, 0.476, 22.999], ["Ru", 3.875, 3.08, 23.318], ["Ru", 6.465, 3.598, 23.382], ["Ru", 0.411, 6.204, 23.71], ["Ru", 3.001, 6.726, 23.773], ["Ru", 3.277, 9.338, 24.092], ["Ru", 5.867, 9.856, 24.158]], "upper_crystal": {"fills_the_heights_above_A": 24.312, "vectors_A": [[-6.3328, 0.0, 0.0], [-0.5417, -11.1158, 0.0], [2.8688, 3.129, 0.3834]], "atoms_A": [["Ru", 6.464, 4.254, 18.017], ["Ru", 6.743, 6.862, 18.337]]}}, "run_times": ["r²SCAN relaxation between two leads, in our DFT code (198 atoms): 22 s on one H100.", "r²SCAN transmission in our DFT code (282 atoms): 338 s on one H100.", "PBEsol transmission in our DFT code (282 atoms): 244 s on one H100.", "LAK transmission in our DFT code (282 atoms): 385 s on one H100."]}